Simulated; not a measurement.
{"formula": "Ag7Se", "space_group": "Fm-3m", "property": "orbital make-up of the electronic states", "method": {"name": "r²SCAN, with Löwdin's projections of the states", "program": "our DFT code", "known_error": "In our tests on 61 crystals, our DFT code and VASP agreed within 0.05 eV on a centre and 1 point on a share nine times in ten, but another choice of orbitals often changes a share by 10 to 60% of itself, and typically moves a centre by 0.1 eV, or by 0.3 for an early metal's d and 0.7 for a metal's p."}, "notes": ["Our DFT code projects the states on free atoms' orbitals, made orthogonal by Löwdin's method, and our own script averages over energy, so counts and shares are approximate.", "A shell's centre is the mean energy of the middle 80% of its filled states, over all its element's atoms, and its marks are the means around their 10% and 90% points. Its count includes its share of the bonds, so a formally empty shell has one too.", "Energies are from the Fermi level, and states are counted down to −12 eV, or −17 for Se 4p. A shell may have gaps between its marks, so its centre is a mean and needn't be a level. Weight in a distant band can pull a mark far out, and the centre too.", "Densities of states are of both spins, and are converged to about 5%, except beside narrow peaks and in dips. Those at the Fermi level are averaged over about 0.1 eV, so beside a steep edge they take in its tail.", "These states are calculated without spin–orbit coupling, which would split Se 4p."], "caution": "Some of these results are doubtful; see the notes after them.", "structure": {"cell": {"a": 8.297}, "sites": [["Ag", "4a", 0, 0, 0], ["Ag", "24d", 0, 0.25, 0.25], ["Se", "4b", 0.5, 0.5, 0.5]], "relaxed_in": "r²SCAN", "starting_structure": "a calculated one from the Alexandria database"}, "values": {"filled_shells": {"Ag 4d": {"electrons_per_atom": 9.9, "centre_eV": -4.73, "lower_mark_eV": -6.1, "upper_mark_eV": -3.4}, "Se 4p": {"electrons_per_atom": 4.6, "centre_eV": -4.12, "lower_mark_eV": -6.7, "upper_mark_eV": -0.8}}, "states_at_the_fermi_level_per_eV_per_atom": 0.22, "mean_states_per_eV_per_atom_in_ranges_from_the_fermi_level": {"−1.5 to 0 eV": 0.27, "−0.3 to 0 eV": 0.21, "0 to 0.3 eV": 0.23, "0 to 1.5 eV": 0.29}, "shares_at_the_fermi_level_percent": {"Se 4p": 28, "Ag 4d": 13, "the rest": 59}, "states_at_the_fermi_level_per_eV_per_atom_of_its_element": {"Ag 4d": 0.033, "Se 4p": 0.5}}, "ground_state": {"method": "r²SCAN", "program": "our DFT code", "energy_above_hull_meV_per_atom": 97, "magnetic_order": "none"}, "notes_on_the_results": {"notes": ["Within 1.5 eV of the Fermi level the density of states, per eV and atom and averaged over about 0.1 eV, is highest (0.52) at +0.75 eV. It stays above half of that from +0.48 to +1.08 eV. Within 1.5 eV of the Fermi level it is lowest (0.11) at −1.25 eV.", "The rest of the states lies in shells that aren't named, such as most elements' outer s, or in no orbital, as between the atoms. At the Fermi level it is so large that the named shells are a poor description. Most metals' empty p shells aren't projected on, so their neighbours' counts and shares take in part of that weight."]}, "run_times": {"this_property": ["Our DFT code, r²SCAN single point with density of states (8 atoms, 8×8×8 k-mesh, 14×14×14 k-mesh for the density of states): 34 s on 4 vCPUs (AMD EPYC)."]}}